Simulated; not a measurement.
{"formula": "MgGaAlS4", "space_group": "I-4", "property": "infrared spectrum", "method": {"name": "r²SCAN, from the harmonic vibrations at Γ and the Born charges", "program": "dft", "known_error": "In our tests of r²SCAN on 200 measured infrared and Raman lines of 41 crystals, half of the frequencies were within 1.6% and nine in ten within 7%, soft ones worst, but no intensity was compared with a measurement."}, "notes": ["By symmetry, the optical modes are 3A, seen in Raman spectra alone; and 5B + 5E, seen in both Raman and infrared spectra.", "Only a few kinds of bond are examined in naming a mode's motion, so it may also stretch others.", "The lines are at their harmonic, transverse frequencies. Stability away from Γ wasn't calculated. Intensities are areas, averaged over directions and for a mole of the formula as it's written. A relative one has the largest as 100, and is null where symmetry forbids the line. Brackets give the direction of the field that is absorbed. Only the main shares of the kinetic energy are given.", "The remaining notes are on the crystal's structure and ground state.", "The gap in r²SCAN is typically 20 to 30% too narrow, by our tests."], "values": {"infrared_active_lines": 10, "strongest_line_cm-1": 348, "its_intensity_km_per_mol": 949, "total_intensity_km_per_mol": 2797, "highest_polar_longitudinal_frequency_cm-1": 490, "lines": [{"frequency_cm-1": 125, "symmetry": "E (⊥ c)", "relative_intensity": 6, "raman_active": true, "kinetic_energy": "S 69%, Ga 16%"}, {"frequency_cm-1": 138, "symmetry": "B (∥ c)", "relative_intensity": 0, "raman_active": true, "kinetic_energy": "Ga 38%, Mg 36%, S 26%"}, {"frequency_cm-1": 171, "symmetry": "E (⊥ c)", "relative_intensity": 2, "raman_active": true, "kinetic_energy": "S 38%, Ga 28%, Al 18%"}, {"frequency_cm-1": 208, "symmetry": "B (∥ c)", "relative_intensity": 9, "raman_active": true, "kinetic_energy": "S 73%, Al 26%"}, {"frequency_cm-1": 214, "symmetry": "A", "relative_intensity": null, "raman_active": true, "kinetic_energy": "S 100%"}, {"frequency_cm-1": 304, "symmetry": "A", "relative_intensity": null, "raman_active": true, "kinetic_energy": "S 100%"}, {"frequency_cm-1": 312, "symmetry": "E (⊥ c)", "relative_intensity": 8, "raman_active": true, "kinetic_energy": "Mg 45%, S 36%, Ga 16%"}, {"frequency_cm-1": 324, "symmetry": "B (∥ c)", "relative_intensity": 39, "raman_active": true, "kinetic_energy": "Mg 36%, S 31%, Ga 27%"}, {"frequency_cm-1": 348, "symmetry": "E (⊥ c)", "relative_intensity": 100, "raman_active": true, "kinetic_energy": "S 68%, Mg 19%", "motion": "stretches Ga–S"}, {"frequency_cm-1": 365, "symmetry": "B (∥ c)", "relative_intensity": 0, "raman_active": true, "kinetic_energy": "S 76%, Mg 17%", "motion": "stretches Ga–S"}, {"frequency_cm-1": 365, "symmetry": "A", "relative_intensity": null, "raman_active": true, "kinetic_energy": "S 100%"}, {"frequency_cm-1": 411, "symmetry": "B (∥ c)", "relative_intensity": 53, "raman_active": true, "kinetic_energy": "Al 57%, S 43%", "motion": "stretches Al–S"}, {"frequency_cm-1": 448, "symmetry": "E (⊥ c)", "relative_intensity": 77, "raman_active": true, "kinetic_energy": "Al 62%, S 38%", "motion": "stretches Al–S"}]}, "structure": {"cell": {"a": 5.52, "c": 10.179}, "sites": [["Mg", "2a", 0, 0, 0], ["Ga", "2b", 0, 0, 0.5], ["Al", "2c", 0, 0.5, 0.25], ["S", "8g", 0.2314, 0.242, 0.3676]], "relaxed_in": "r²SCAN", "starting_structure": "a calculated one, made by putting other elements into a structure from the Materials Project or the Crystallography Open Database and relaxing it with the learned potential PET-OMat"}, "ground_state": {"method": "r²SCAN", "program": "dft", "energy_above_hull_meV_per_atom": 8, "magnetic_order": "none"}, "notes_on_the_results": {"notes": ["The Born charges, as means over directions and each element's atoms, are 2.03 for Mg, 2.62 for Ga, 2.51 for Al and −1.79 for S. A line's dipole needn't follow from the mean Born charges, since their principal values run from −2.45 to −1.06 for S."]}, "run_times": {"this_property": ["r²SCAN DFPT Γ-point phonons, permittivity and Born charges with their ground state (7 atoms, 4×4×4 k-mesh, further k-points of its own for the field's response): 18 s on 16 vCPUs (AMD EPYC)."]}}